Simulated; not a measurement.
{"formula": "Ca2MnAlS5", "space_group": "Cmc2_1", "property": "refractive index and optical absorption", "method": {"name": "r²SCAN by independent particles, moved to HSE06's gap, without excitons, local fields, phonons or spin–orbit coupling", "program": "dft", "known_error": "Our tests don't cover a spectrum that fails its checks."}, "notes": ["HSE06 can hold up moments and open a false gap in a compound that is really a metal, as many with one d electron or a mixed valence are.", "The remaining notes are on the crystal's structure and ground state.", "r²SCAN can choose the wrong magnetic order, or give one to a crystal that really has none."], "caution": "Some of these results are doubtful; see the notes after them.", "values": {"refractive_index_at_589_nm": null, "onset_of_direct_absorption_at_1_per_μm_eV": null}, "structure": {"cell": {"a": 3.684, "b": 17.119, "c": 11.858}, "sites": [["Ca", "4a", 0, 0.1007, 0], ["Ca", "4a", 0, 0.1214, 0.3436], ["Mn", "4a", 0, 0.2263, 0.6122], ["Al", "4a", 0, 0.4294, 0.2044], ["S", "4a", 0, 0.055, 0.5959], ["S", "4a", 0, 0.2718, 0.9777], ["S", "4a", 0, 0.2989, 0.2413], ["S", "4a", 0, 0.3655, 0.6635], ["S", "4a", 0, 0.4883, 0.3698]], "relaxed_in": "r²SCAN", "starting_structure": "a calculated one from the Alexandria database"}, "ground_state": {"method": "r²SCAN", "program": "dft", "energy_above_hull_meV_per_atom": 69, "magnetic_order": "antiferromagnetic"}, "notes_on_the_results": {"notes": ["The unshifted direct gap is under 0.15 eV. The dipoles grow as one over that gap, and a shift doesn't shrink them, so the absorption near the edge can be far too high. So none of the figures in these notes is given as a value.", "Optical spectrum by independent particles, in the DFT code with r²SCAN, without excitons, local fields, phonons or spin–orbit coupling. Every transition is moved up by 0.61 eV, which makes the least direct gap 0.72 eV, as in HSE06. That is also its band gap, to within 0.02 eV.", "The transition across r²SCAN's least direct gap is forbidden or nearly so: its Kane energy 2|p|²/m is under 0.01 eV. No transition at that point up to 3.0 eV higher has a mean Kane energy of 1 eV.", "Averaged over polarisations, absorption reaches 1 per μm (10⁴ cm⁻¹) at 0.92 eV, which is 0.21 eV above the band gap of 0.71 eV, and 10 per μm at 1.69 eV. At 589 nm (2.10 eV) it is 15 per μm.", "Some polarisation reaches 1 per μm at 0.72 eV, and each has done so by 1.65 eV. But they don't all reach it at once until 2.03 eV, so no spread is given. By axis, it is first reached at 0.78 eV along a, 0.73 eV along b and 1.64 eV along c.", "Up to 8 eV, the mean ε₂, smoothed by 0.1 eV, has 5 peaks, of which the lowest in energy and the most prominent are 0.57 at 0.9 eV, 4.4 at 2.0 eV, 5.1 at 4.6 eV and 8.1 at 7.1 eV.", "With the ions held, the mean permittivity is 6.71 in the static limit, for a long-wave index of 2.59 and a birefringence of 0.411. At 589 nm the mean refractive index is 2.09 (1.88 along a, 2.46 along b and 2.22 along c), with a birefringence of 0.578. That photon's energy lies above the direct gap, so the index there is the real part of a complex one, and can change fast with the wavelength. The mean index doesn't rise from 656 nm to 486, where it is 2.88 and 2.46, so it has no Abbe number.", "Sunlight (AM1.5G) offers 60.0 mA/cm² above the band gap of 0.71 eV, of which a film 500 nm thick on a mirror, with no reflection at its front, absorbs 47.6. With only the radiative loss of a perfect absorber with that gap, the film's efficiency would be 18.9%.", "The shift exceeds the gap that it corrects, so the strength of the absorption near the edge is uncertain. In a magnet one shift for all transitions is crude, and those within an ion's own shell, which colour many such crystals, are missing. Its magnetic order, with its orbitals, has less symmetry than the given structure, and so adds to any difference between polarisations. Domains, or warmth, would average that part out.", "The order of its spins splits polarisations that the given structure makes alike, so the spread of the onsets is unsure, and the birefringence may owe something to that order.", "The remaining notes are on the crystal's structure and ground state.", "Against the structure on which the magnetic orders were first compared, the lowest one's relaxation strains the crystal by up to 2.8% and shifts atoms by up to 0.14 Å.", "Calculated moments can open a gap as narrow as this crystal's in one that is really a metal, as r²SCAN's do in TaSe₂, though a real gap may also be wider."]}, "run_times": {"this_property": ["HSE06 single point with band energies, 3 runs (36 atoms, 12 k-points, spin-polarised): from 67 s (bands at 6 k-points) to 1.9 min (bands at 5 k-points) on 32 vCPUs (AMD EPYC), summing to 4.3 min.", "PBEsol+U single point, 2 runs (36 atoms, 4 k-points, spin-polarised): 19 to 23 s each on 4 vCPUs (AMD EPYC).", "PBEsol+U search for the lowest filling of the orbitals (36 atoms, 4 k-points, spin-polarised, light settings): 64 s on 4 vCPUs (AMD EPYC).", "r²SCAN single point with independent-particle optics (36 atoms, 120 k-points, 60-point k-mesh for the optics, 338 bands, k·p interpolation between the k-points, spin-polarised): 5.5 min on 16 vCPUs (AMD EPYC).", "r²SCAN single point with independent-particle optics (36 atoms, 120 k-points, 1 k-point for the optics, 104 empty bands, spin-polarised): 2.8 min on 16 vCPUs (AMD EPYC).", "Together these used 4.6 vCPU-hours."]}}